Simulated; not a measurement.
{"formula": "WS2", "space_group": "R3m", "property": "point defect", "of": {"defect": "N on S's site", "site": ["S", "3a", 0, 0, 0.2499]}, "method": {"name": "HSE06 supercell at one k-point, with the atoms held where r²SCAN+rVV10 left them after a search in PBEsol, and corrected for its size", "program": "VASP 6.6.1, with our DFT code for the band gap and the permittivities, our DFT code for the step to the valence-band top, and pydefect 0.10.1 for the correction", "known_error": "Only two deep acceptors' levels were checked, which were 0.06 and 0.13 eV deeper than measured. Any check of this hybrid's levels against measurement, here or in the notes, used r²SCAN's step from the supercell's highest filled level to the valence-band top. None was repeated with the hybrid's own step, which is used here. That step is calculated in our DFT code, and is taken to be the same in VASP."}, "notes": ["Charges from +1 to −1 were calculated, in a supercell of 48 atoms whose images lie 9.6 Å apart. There, at one mean-value k-point, away from Γ, VASP relaxed seven defect structures with PBEsol, and then, with r²SCAN+rVV10, the best at each charge that the defect held. A relaxation stops, often at its first step in the second functional, once it is predicted to gain under 4 meV more in the first or 8 meV in the second, and that gain is counted. One that runs out of steps may have up to 50 meV left. The size correction (after Kumagai and Oba) uses a static permittivity of 5.5 to 13.4 by axis. Of two sites it is on the one that is lowest at a charge of −1, by 0.00 eV in PBEsol. Its other charges were started only there, and on another site its levels may differ.", "Only the nearest neighbours are listed, so longer bonds may be left out.", "The remaining notes are on the crystal's structure and ground state.", "The gap in r²SCAN+rVV10 is typically 20 to 30% too narrow, by our tests.", "With spin–orbit coupling a gap in r²SCAN+rVV10 is usually too narrow, so it needn't be nearer the real one than the gap without."], "caution": "Some of these results are doubtful; see the notes after them.", "values": {"host_band_gap_eV": 1.61, "stable_charges": [0, -1], "transition_levels": [{"charges": "0/-1", "above_valence_band_eV": null, "below_conduction_band_eV": null}]}, "structure": {"cell": {"a": 3.172, "c": 18.714}, "sites": [["W", "3a", 0, 0, 0], ["S", "3a", 0, 0, 0.2499], ["S", "3a", 0, 0, 0.4168]], "relaxed_in": "r²SCAN+rVV10", "starting_structure": "a measured one from the Crystallography Open Database"}, "ground_state": {"method": "r²SCAN+rVV10", "program": "our DFT code", "energy_above_hull_meV_per_atom": 0, "magnetic_order": "none"}, "notes_on_the_results": {"notes": ["VASP then ran HSE06 on two of the defect's structures and on the perfect cell, with the atoms held. Those are the states that were stable in r²SCAN or might become so, and the hybrid hasn't tested any other charge. The valence-band top is the perfect cell's highest level, moved by HSE06's own step from its k-point to the true top, and the gap of 1.6 eV is HSE06's by our DFT code. These values leave out spin–orbit coupling, which narrows the ground state's gap by 0.13 eV. The step from the perfect cell's highest filled level to the valence-band top is 0.62 eV, by two HSE06 runs in our DFT code on r²SCAN+rVV10's structures: the perfect supercell at its one k-point, and the crystal's own cell on a k-mesh. Having only one k-point shifts that level, usually downwards through the exact exchange, and counting the step from it cancels that error.", "A carrier is widely spread in the hybrid. In so small a cell its exchange with itself and the size correction then make its level too deep, so that isn't settled. In our tests such acceptors came out 0.15 to 0.35 eV deeper than measured.", "As the Fermi level rises through the gap, the defect's charge goes from 0 to −1. (0/−1) isn't settled, and came out 0.19 eV above the valence-band top and 1.42 eV below the conduction-band bottom. No positive state was found to be stable in the gap.", "Counting from the valence-band top, the study from r²SCAN+rVV10's energies, in the same gap, has (0/−1) shallow, about 0.092 eV from the valence-band top by a hydrogen-like model.", "At a charge of −1, it has 3 W at 2.03 Å, where S had 3 W at 2.41 Å, and lies 0.5 Å off the site. At a charge of 0, with one unpaired electron, it has 3 W at 2.02 Å, where S had 3 W at 2.41 Å, and lies 0.6 Å off the site.", "At a charge of 0 a carrier has a wide orbital, which in so small a cell gains up to 0.15 eV too much by exchange with itself, so it may be bound that much less."]}, "run_times": {"this_property": ["Our DFT code, r²SCAN single point, 2 runs (3 atoms): 2 s (196 k-points) and 3 s (722 k-points) on 4 vCPUs (AMD EPYC).", "Our DFT code, r²SCAN single point with band energies, 3 runs (3 atoms): from 3 s (196 k-points, bands at 37 k-points) to 4 s (196 k-points, bands at 151 k-points) on 4 vCPUs (AMD EPYC), summing to 10 s.", "Our DFT code, HSE06 single point with band energies (3 atoms, 432 k-points, bands at 2 k-points): 15 s on 16 vCPUs (AMD EPYC).", "Our DFT code, r²SCAN DFPT Γ-point phonons, permittivity and Born charges with their ground state (3 atoms, 338 k-points, further k-points of its own for the field's response): 11 s on 4 vCPUs (AMD EPYC).", "pydefect, finite-size charge corrections, 8 runs: 2 s each on 4 vCPUs (AMD EPYC), summing to 16 s.", "Our DFT code, HSE06 single point of the perfect supercell for the step to the valence-band top (48 atoms, 1 k-point): 55 s on 16 vCPUs (Intel Xeon).", "Our DFT code, HSE06 single point with band edges for the step to the valence-band top (3 atoms, 324 k-points): 8 s on 16 vCPUs (Intel Xeon).", "Its runs, timed or not, include those on the perfect crystal, and the semilocal search for the defect's structures."]}}